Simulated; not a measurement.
{"formula": "TiNb2Ir", "space_group": "P4_2/mmc", "property": "Mössbauer parameters", "of": {"nucleus": "193Ir"}, "method": {"name": "r²SCAN", "program": "dft", "known_error": "These runs use the DFT code's usual PAW data, as the ground state did."}, "notes": ["The hyperfine field rests on the calculated magnetic order, leaves out its orbital and dipolar parts, which can be as large, and isn't given as a value. It has hardly been tested at this nucleus, and may be several times off.", "Spin–orbit coupling is left out, which can move the gradients at and beside Ir. In our tests it moved some heavy elements' by next to nothing, and Bi's in Bi₂Se₃ by over half.", "The gradients are those of the magnetic state, whose order, uneven filling of the orbitals or slight distortion can give a site a gradient or an asymmetry that the structure's symmetry forbids."], "caution": "The crystal's structure or ground state is in some doubt; see the notes after the results.", "structure": {"cell": {"a": 5.091, "c": 5.129}, "sites": [["Ti", "2e", 0, 0, 0.25], ["Nb", "4k", 0.2495, 0.5, 0.5], ["Ir", "2c", 0, 0.5, 0]], "relaxed_in": "r²SCAN", "starting_structure": "a calculated one from the Open Quantum Materials Database"}, "values": {"sites": {"Ir": {"isomer_shift_mm_per_s": 1.75, "quadrupole_splitting_mm_per_s": -1.05, "Vzz_1e21_V_per_m2": -6.68, "asymmetry": 0.39, "Vzz_axis": "at right angles to c", "contact_hyperfine_field_T": null}}}, "ground_state": {"method": "r²SCAN", "program": "dft", "energy_above_hull_meV_per_atom": 0, "magnetic_order": "antiferromagnetic", "kind_of_order_is_decided_in_this_method": false}, "notes_on_the_results": {"notes": ["The parameters are for atoms at rest. Velocities are for the γ ray of 73 keV. The splitting has the sign of eQVzz, for the ground level's tabulated quadrupole moment Q of +751 mb (Stone, IAEA, INDC(NDS)-0833, 2021).", "At Ir the calculation gives a contact hyperfine field of zero.", "By Löwdin's projections in the DFT code, Ir's d orbitals hold 7.84 electrons, and dxy + dx²−y² − (dxz + dyz)/2 − dz² is −0.01, with z along the axis of Vzz. These counts move charge from anions to cations, so they compare only between sites with like neighbours, and to about 0.03 electron. A positive imbalance makes Vzz more positive, but uneven p orbitals, which aren't counted, often outweigh it.", "The isomer shift is against Ir metal, from the density at the nucleus by a straight line that is fitted to the measured shifts of 7 sites. So few sites make the known error itself unsure, and five of them are complex ions, which we calculated in salts of our own choice.", "The remaining notes are on the crystal's structure and ground state.", "The magnetic order is undecided, since the lowest states are too close to rank with confidence. DFT often gives a metal weak moments that the real one lacks, so this one's may not be real."]}, "run_times": {"this_property": ["r²SCAN single point with electric field gradients (16 atoms, 700 k-points, spin-polarised): 39 s on 16 vCPUs (AMD EPYC).", "r²SCAN single point with electric field gradients on a coarser k-mesh as a check (16 atoms, 320 k-points, spin-polarised): 1.9 min on 4 vCPUs (Intel Xeon).", "r²SCAN single point (16 atoms, 384 k-points, spin-polarised): 31 s on 16 vCPUs (AMD EPYC).", "Together these used 26 vCPU-minutes."]}}